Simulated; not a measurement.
{"formula": "BaAgBi0.233P0.767", "space_group": "P6_3/mmc", "property": "random alloy", "of": {"alloy": "BaAgBi1-xPx", "x": 0.767}, "method": {"name": "r²SCAN+rVV10 on a special quasirandom cell of 90 atoms, at 0 K and without the entropy of mixing; the gap is HSE06's without spin–orbit coupling, self-consistent on one k-point, plus what a dense mesh adds in the end members, and with degenerate band edges averaged", "program": "The DFT code, and icet 4.0 for the arrangement", "known_error": "In our tests on 56 compounds of Tl, Pb or Bi, HSE06 without spin–orbit coupling missed the measured gap by 0.5 eV on average, and was usually too wide."}, "notes": ["The distances are means over each shared site's 3 nearest atoms.", "The formation energy is relative to bcc Ba, fcc Ag, rhombohedral Bi and black P (measured enthalpies usually start from red P or else from white P, which lies higher)."], "structure": {"cell": {"a": 4.592, "c": 8.991}, "sites": [["Ba", "2a", 0, 0, 0], ["Ag", "2c", "1/3", "2/3", 0.25], [{"Bi": 0.233, "P": 0.767}, "2d", "1/3", "2/3", 0.75]], "relaxed_in": "r²SCAN+rVV10", "starting_structure": "one between the relaxed BaAgBi and BaAgP, both begun in the structure of BaAgBi, which is a measured one from the Crystallography Open Database"}, "values": {"band_gap_eV": 0.71, "band_gap_with_spin_orbit_eV": null, "gap_type": "indirect", "valence_top_at": "Γ", "conduction_bottom_at": "M", "least_direct_gap_eV": 0.84, "bowing_at_this_x_eV": null, "end_members_gaps_in_this_structure_eV": {"BaAgP": 0.74}, "mixing_energy_meV_per_atom": 22.4, "interaction_parameter_eV_per_shared_site": 0.375, "formation_energy_eV_per_atom": -0.846, "density_g_per_cm3": 6.43, "volume_Å3_per_atom": 27.36, "volume_above_vegards_law_percent": 0.4, "mean_nearest_neighbour_distances_Å": {"Ag–Bi": 2.85, "Ag–P": 2.6}}, "ground_state": {"method": "r²SCAN+rVV10", "program": "dft", "energy_above_hull_meV_per_atom": 22}, "notes_on_the_results": {"notes": ["The gap with spin–orbit coupling has no value, since the coupling may have inverted r²SCAN+rVV10's bands, whose gap is 0.39 eV without it. Taken as it stands, the coupling's change of −0.16 eV would give 0.55 eV.", "The bowing has no value, since BaAgBi has no gap in this structure.", "The structure is the supercell's average, in BaAgBi's symmetry, and the atoms lie up to 0.29 Å from its sites. A learned potential took the relaxation's first steps, and DFT finished it."]}, "run_times": {"this_property": ["r²SCAN+rVV10 single point, 5 runs (6 atoms): from 7 s (196 k-points, spin-polarised, light settings) to 19 s (600 k-points) on 4 vCPUs, summing to 61 s.", "r²SCAN+rVV10 relaxation (6 atoms, 256 k-points, 4 steps): 15 s on 4 vCPUs (Intel Xeon).", "r²SCAN+rVV10 single point with band energies, 2 runs (6 atoms, 320 k-points): 9 s (bands at 108 k-points) and 9 s (bands at 308 k-points) on 16 vCPUs (AMD EPYC).", "r²SCAN+rVV10 single point with band energies, 2 runs (6 atoms, 320 k-points): 9 s (bands at 6 k-points) and 11 s (bands at 9 k-points) on 4 vCPUs (AMD EPYC).", "r²SCAN+rVV10 single point with density of states (6 atoms, 144 k-points, 1,152-point k-mesh for the density of states): 18 s on 4 vCPUs (AMD EPYC).", "r²SCAN+rVV10+SOC single point with density of states (6 atoms, 144 k-points, 1,152-point k-mesh for the density of states): 16 s on 16 vCPUs (AMD EPYC).", "r²SCAN+rVV10+SOC single point with band energies (6 atoms, 144 k-points, bands at 9 k-points): 6 s on 16 vCPUs (AMD EPYC).", "The learned potential PET-MAD, first guess at the structure, which DFT may not use (6 atoms): 12 s on 4 vCPUs (AMD EPYC).", "r²SCAN+rVV10 single point, 5 runs (6 atoms): from 12 s (600 k-points) to 17 s (120 k-points) on 4 vCPUs (Intel Xeon), summing to 69 s.", "r²SCAN+rVV10 relaxation (6 atoms, 196 k-points, 4 steps): 11 s on 4 vCPUs (Intel Xeon).", "r²SCAN+rVV10 relaxation (90 atoms, 2×2×2 k-mesh, 5 steps): 90 s on 16 vCPUs (Intel Xeon).", "r²SCAN+rVV10 single point with band energies, 3 runs (6 atoms): from 6 s (15 k-points, bands at 2 k-points) to 14 s (196 k-points, bands at 77 k-points) on 4 vCPUs (Intel Xeon), summing to 29 s.", "r²SCAN+rVV10 single point with band energies (90 atoms, 1 k-point, bands at 4 k-points): 74 s on 16 vCPUs (Intel Xeon).", "The learned potential PET-MAD, relaxations of the shaken end members, with the choice of their supercell (90 atoms): 50 s on 4 vCPUs (AMD EPYC).", "HSE06 single point with band energies, 3 runs (6 atoms, bands at 2 k-points): from 22 s to 37 s (both of those: 108 k-points) on 16 vCPUs (Intel Xeon), summing to 83 s.", "icet and the learned potential PET-MAD, search for a special quasirandom structure, and its relaxation to start DFT from (90 atoms): 30 s on 4 vCPUs (Intel Xeon).", "r²SCAN+rVV10+SOC single point with band energies (6 atoms, 15 k-points, bands at 2 k-points): 16 s on 4 vCPUs (Intel Xeon).", "r²SCAN+rVV10+SOC single point with band energies (90 atoms, 1 k-point, bands at 2 k-points): 3.2 min on 16 vCPUs (Intel Xeon).", "HSE06 single point with unfolded bands (90 atoms, 1 k-point, bands at 2 k-points): 44 min on 32 vCPUs (Intel Xeon).", "Together these used 26 vCPU-hours.", "Of these, the runs added for a random alloy's supercell (methods run: r²SCAN+rVV10, a learned potential, HSE06, r²SCAN+rVV10+SOC) used 26 vCPU-hours.", "A calculation may also rest on runs that weren't added for it.", "Its runs, timed or not, include those on its pure end members."]}}